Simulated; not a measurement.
{"formula": "Bi6ZnO7(PO4)2", "space_group": "C2", "property": "point defect", "of": {"defect": "interstitial H"}, "method": {"name": "DD-RSH-CAM supercell at one k-point, with the atoms held where r²SCAN left them after a search in PBEsol, and corrected for its size", "program": "VASP 6.6.1, with our DFT code for the band gap and the permittivities, and pydefect 0.10.1 for the correction", "known_error": "Hydrogen's levels were 0.13 eV from measured ones on average in eight semiconductors, though in wide gaps it came out deep where a shallow state is also seen."}, "notes": ["Charges from +1 to −1 were calculated, in a supercell of 144 atoms whose images lie 11.2 Å apart. There, at one mean-value k-point, away from Γ, VASP relaxed eleven defect structures with PBEsol, and then, with r²SCAN, the best at each charge that the defect held. A relaxation stops, often at its first step in the second functional, once it is predicted to gain under 4 meV more in the first or 8 meV in the second, and that gain is counted. One that runs out of steps may have up to 50 meV left. The size correction (after Kumagai and Oba) uses a static permittivity of 20 to 38 by axis.", "VASP then ran DD-RSH-CAM on four of the defect's structures and on the perfect cell, with the atoms held. Those are the states that were stable in r²SCAN or might become so, and the hybrid hasn't tested any other charge. The valence-band top is the perfect cell's highest level, moved by r²SCAN's step from its k-point to the true top, and the gap of 5.0 eV is DD-RSH-CAM's by our DFT code. These values leave out spin–orbit coupling, which narrows the ground state's gap by 0.39 eV. DD-RSH-CAM's share of exact exchange falls from 100% at short range to 22% at long range, which is the inverse of the crystal's electronic permittivity, and is half way between at 0.4 Å.", "Only its likeliest places were calculated, so a lower one may have been missed. Only the nearest neighbours are listed, so longer bonds may be left out.", "In our tests on nine oxides of Zn, Cd or main-group metals, DD-RSH-CAM's gap was always wider than the measured one, by 0.7 eV on average. So this gap may be too wide, and levels may lie nearer one edge or both than is given.", "The remaining notes are on the crystal's structure and ground state.", "With spin–orbit coupling a gap in r²SCAN is usually too narrow, so it needn't be nearer the real one than the gap without."], "caution": "The crystal's structure or ground state is in some doubt; see the notes after the results.", "values": {"host_band_gap_eV": 4.98, "stable_charges": [1, -1], "transition_levels": [{"charges": "+1/-1", "above_valence_band_eV": 4.02, "below_conduction_band_eV": 0.96}]}, "structure": {"cell": {"a": 15.232, "b": 5.456, "c": 17.123, "beta": 104.6}, "sites": [["Bi", "4c", 0.0219, 0, 0.4039], ["Bi", "4c", 0.0278, 0.543, 0.7444], ["Bi", "4c", 0.0709, 1.0072, 0.924], ["Bi", "4c", 0.0958, 0.5032, 0.0881], ["Bi", "4c", 0.1429, 0.0201, 0.244], ["Bi", "4c", 0.2083, 0.4855, 0.3904], ["Zn", "4c", 0.1893, 0.9761, 0.77], ["P", "4c", 0.1389, 0.4371, 0.5754], ["P", "4c", 0.2163, 0.4667, 0.8979], ["O", "2a", 0, 0.26, 0], ["O", "2a", 0, 0.7502, 0], ["O", "4c", 0.0229, 0.7373, 0.1612], ["O", "4c", 0.0327, 0.2333, 0.1595], ["O", "4c", 0.0516, 0.3837, 0.6044], ["O", "4c", 0.0688, 0.911, 0.7099], ["O", "4c", 0.0924, 0.7201, 0.3375], ["O", "4c", 0.0944, 0.2102, 0.3365], ["O", "4c", 0.1409, 0.2719, 0.5026], ["O", "4c", 0.1438, 0.7087, 0.5553], ["O", "4c", 0.1754, 0.6945, 0.8462], ["O", "4c", 0.176, 0.4502, 0.9706], ["O", "4c", 0.1808, 0.2386, 0.8438], ["O", "4c", 0.1795, -0.0239, 0.0835], ["O", "4c", 0.2063, 0.4034, 0.2646], ["O", "4c", 0.2222, 0.3598, 0.6449]], "relaxed_in": "r²SCAN", "starting_structure": "a calculated one from the Materials Project"}, "ground_state": {"method": "r²SCAN", "program": "our DFT code", "energy_above_hull_meV_per_atom": 0, "magnetic_order": "none"}, "notes_on_the_results": {"notes": ["As the Fermi level rises through the gap, the defect's charge goes from +1 to −1. (+1/−1) lies 4.02 eV above the valence-band top and 0.96 eV below the conduction-band bottom. It takes more than one electron at once (negative U), and there the charge 0 lies 0.82 eV higher.", "Counting from the valence-band top, the study from r²SCAN's energies, in HSE06's gap of 4.1 eV, has (+1/−1) at 3.25 eV. That puts (+1/−1) 0.81 eV below HSE06's conduction-band bottom.", "At a charge of +1, it has 1 O at 0.97 Å. At a charge of −1, it has 1 Bi at 1.87 Å.", "The remaining notes are on the crystal's structure and ground state.", "The ground state's band edges weren't searched for again with spin–orbit coupling, so its gap with that may be too wide.", "Without spin–orbit coupling, a wide gap in r²SCAN of an oxide of Bi is typically within about 10% of the measured edge of absorption."]}, "run_times": {"this_property": ["Our DFT code, r²SCAN DFPT permittivity and Born charges with their ground state (48 atoms, 25 k-points, further k-points of its own for the field's response): 69 s on 16 vCPUs (AMD EPYC).", "Our DFT code, RPA@r²SCAN dielectric matrix at one q-point with its ground state (48 atoms, 3 k-points, 2,872 empty bands, 100 eV screening cutoff): 7.0 min on 16 vCPUs (AMD EPYC).", "Our DFT code, DD-RSH-CAM single point (48 atoms, 12 k-points): 5.2 min on 32 vCPUs (AMD EPYC).", "Our DFT code, DD-RSH-CAM's screened stand-in single point with band energies (48 atoms, 12 k-points, bands at 5 k-points): 8.7 min on 32 vCPUs (AMD EPYC).", "Our DFT code, r²SCAN single point, 2 runs (48 atoms): 20 s (25 k-points) and 49 s (80 k-points) on 16 vCPUs (AMD EPYC).", "Our DFT code, HSE06 single point with band energies (48 atoms, 12 k-points, bands at 5 k-points): 7.1 min on 32 vCPUs (AMD EPYC).", "Our DFT code, r²SCAN single point with band energies (48 atoms, 36 k-points, bands at 4 k-points): 28 s on 16 vCPUs (AMD EPYC).", "Our DFT code, r²SCAN DFPT Γ-point phonons, permittivity and Born charges with their ground state (48 atoms, 25 k-points, further k-points of its own for the field's response): 9.5 min on 16 vCPUs (AMD EPYC).", "pydefect, finite-size charge corrections, 16 runs: 2 to 4 s each on 4 vCPUs, summing to 47 s.", "Its runs, timed or not, include those on the perfect crystal, and the semilocal search for the defect's structures."]}}